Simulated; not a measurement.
{"formula": "CaAl2O4", "space_group": "P6_3", "property": "large polarons", "method": {"name": "r²SCAN, by Fröhlich's model and Feynman's solution of it, from the band masses, the Born charges and the vibrations at Γ", "program": "dft", "known_error": "In our tests on six simple semiconductors and halides, the electrons' coupling lay within 20% of the value that follows from measurements in five (listed by Devreese, arXiv:cond-mat/0004497) and was half of it in CuCl (whose measured phonon we took from memory), and holes, edges of d or f bands and compounds of Pb, Bi or Po weren't tested."}, "notes": ["Masses are in electron masses, at the polar phonons' energy from each band edge, and α is the Fröhlich coupling. The model leaves out short-range forces, which can trap a carrier whatever its α.", "The remaining notes are on the crystal's structure and ground state.", "A real form can lie above another if it is made at high pressure or temperature. DFT can also misrank two forms, as r²SCAN puts rutile above anatase, and hcp Co above bcc.", "The gap in r²SCAN is typically 20 to 30% too narrow, by our tests."], "caution": "Some of these results are doubtful; see the notes after them.", "structure": {"cell": {"a": 8.745, "c": 8.094}, "sites": [["Ca", "2a", 0, 0, 0], ["Ca", "2b", "1/3", "2/3", 0.0031], ["Ca", "2b", "1/3", "2/3", 0.5708], ["Al", "6c", 0.0207, 0.3392, 0.705], ["Al", "6c", 0.0278, 0.3419, 0.3118], ["O", "6c", 0.0984, 0.553, 0.787], ["O", "6c", 0.111, 0.2244, 0.8033], ["O", "6c", 0.1216, 0.3837, 0.5092], ["O", "6c", 0.2081, 0.7909, 0.1768]], "relaxed_in": "r²SCAN", "starting_structure": "a calculated one from the Materials Project"}, "values": {"electron_frohlich_coupling": 2.7, "electron_polaron_binding_meV": 163, "electron_polaron_mass_m_e": 0.77, "hole_frohlich_coupling": 7.38, "hole_polaron_binding_meV": null, "hole_polaron_mass_m_e": null, "mean_longitudinal_polar_phonon_meV": 58}, "ground_state": {"method": "r²SCAN", "program": "dft", "energy_above_hull_meV_per_atom": 20, "magnetic_order": "none"}, "notes_on_the_results": {"notes": ["ε∞ is 2.77 and ε₀ is 8.96, and 1/ε∞ − 1/ε₀, as a mean over directions, is 0.249. The longitudinal polar modes that screen most lie between 22 and 114 meV. One mean stands for them only roughly.", "Electrons, at Γ: the conductivity mass is 0.45, and α uses ⟨√m⟩² = 0.45. Summed over the polar modes, α is 2.70, and with a mean phonon of 58 meV the length √(ħ/2mω) is 12.1 Å. The polaron is bound by 163 meV, and its mass is 0.77.", "Holes, at Γ: the conductivity mass is 3.0, and α uses ⟨√m⟩² = 3.3. Summed over the polar modes, α is 7.38, and with a mean phonon of 58 meV the length √(ħ/2mω) is 4.5 Å. The polaron is bound by 503 meV, and its mass is 130. With the band's anisotropy, the coupling is taken to add to the polaron's mass as α = 8.50 would in a round band. By direction and band, the masses run from about 1.5 to 5.3 or more, so one mass stands for them only roughly. The polaron's binding and mass count as no value, since so strongly coupled a carrier may well trap itself and hop, which a large polaron's model doesn't describe.", "The remaining notes are on the crystal's structure and ground state.", "The crystal lies 20 meV per atom above another structure of this formula, one from the Materials Project in space group P2_1/m."]}, "run_times": {"this_property": ["r²SCAN DFPT Γ-point phonons, permittivity and Born charges with their ground state (42 atoms, 3×3×3 k-mesh, further k-points of its own for the field's response): 2.8 min on 16 vCPUs (AMD EPYC).", "r²SCAN single point with band energies (42 atoms, 3×3×3 k-mesh, bands at 49 k-points): 34 s on 16 vCPUs (AMD EPYC).", "Together these used 54 vCPU-minutes."]}}